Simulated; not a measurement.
{"material": "Re(0001) on MoO₂(010) (tugarinovite structure)", "family": "metal films on metallic oxides", "design": {"metal": "Re(0001)", "substrate": "MoO2(010)"}, "interface": "Re(0001) on MoO₂(010) (tugarinovite structure)", "metal_structure": "hcp", "model": "A clean film on a clean face, at 0 K. It is strained to a common cell with at least six of its atoms to a layer, and never to a smaller one or a multiple of that, even where the two lattices match, so it usually meets the face at many different sites. The work of adhesion is the work to part them, or twice the metal's surface energy if that is less. The contact angle follows from it by the Young–Dupré equation.", "method": "r²SCAN+rVV10 with PAW at 450 eV, in the DFT code. The learned potential PET-MAD searched for the face's reconstruction and the film's placing, and DFT relaxed the lowest that it found, with the ceramic's lower half held and the film's outer layers rigid. There is no dipole correction. Each material's crystal and surface energy, and an insulator's band edges, were calculated once beforehand, and aren't among this design's timed runs.", "check_against_measurements": {"summary": "No measurement of wetting was found for these crystals, so the values are unchecked. On insulating oxides and halides, the same method's changes were 0.73 J/m² off, against 0.84 for predicting none.", "properties": {}}, "known_limit": "The work to part is the strained film's, while the metal's surface energy is the unstrained one. The contact angle, the cap on the work of adhesion and any interface energy therefore mix the two, and may be biased where the strain changes the film's area by over 5%, as it does in this cell. The size of that bias wasn't calculated. There is no Hubbard U, and no spin unless the metal is a magnet, so the oxide's metal ions at the cut face may be poorly described.", "work_of_adhesion_J_per_m2": 2.37, "work_to_part_J_per_m2": 2.37, "work_to_part_before_sides_relax_J_per_m2": 4.39, "work_to_part_by_PET_MAD_J_per_m2": 1.6, "contact_angle_degrees": 105, "metal_surface_energy_J_per_m2": 3.21, "ceramic_surface_energy_mean_of_both_faces_J_per_m2": 2.05, "first_layer_above_highest_ceramic_atom_angstrom": 1.41, "first_layer_to_nearest_ceramic_atom": {"Re–O": {"least_angstrom": 1.99, "mean_angstrom": 2.31}, "Re–Mo": {"least_angstrom": 2.56, "mean_angstrom": 2.96}}, "in_the_top_angstrom_of_a_cell_of_the_bare_face": "2 O", "area_angstrom2": 80.6, "film_principal_strains": [-0.0175, -0.0385], "angle_as_laid_between_film_shortest_in_plane_bond_and_face_shortest_repeat_degrees": 16.1, "k_mesh": [3, 3, 1], "crystals": ["MoO₂ is indexed in P21/c, with a = 5.522 Å, b = 4.864 Å, c = 5.625 Å, β = 120.2°, as DFT relaxed it. It started from the Materials Project's entry mp-559140, which PET-MAD relaxed first."], "structure_relaxed_by_PET_MAD": {"cell_angstrom": [[-0.076, -9.549, 0.0], [8.4, -4.774, 0.0], [0.0, 0.0, 28.869]], "elements": ["O", "O", "O", "O", "O", "O", "Mo", "Mo", "Mo", "Mo", "Mo", "Mo", "O", "O", "O", "O", "O", "O", "O", "O", "O", "O", "O", "O", "Mo", "Mo", "Mo", "Mo", "Mo", "Mo", "O", "O", "O", "O", "O", "O", "O", "O", "O", "O", "O", "O", "Mo", "Mo", "Mo", "Mo", "Mo", "Mo", "O", "O", "O", "O", "O", "O", "O", "O", "O", "O", "O", "O", "Mo", "Mo", "Mo", "Mo", "Mo", "Mo", "O", "O", "O", "O", "O", "O", "Re", "Re", "Re", "Re", "Re", "Re", "Re", "Re", "Re", "Re", "Re", "Re", "Re", "Re", "Re", "Re", "Re", "Re", "Re", "Re", "Re", "Re", "Re", "Re", "Re", "Re", "Re", "Re", "Re", "Re", "Re", "Re", "Re", "Re", "Re", "Re", "Re", "Re", "Re", "Re", "Re", "Re", "Re", "Re", "Re", "Re", "Re", "Re", "Re", "Re", "Re", "Re"], "positions_angstrom": [[4.262, -11.894, 5.5], [1.488, -7.12, 5.5], [7.113, -7.12, 5.5], [4.842, -9.082, 5.949], [2.067, -4.307, 5.949], [7.616, -13.856, 5.949], [0.717, -8.257, 6.766], [6.342, -8.257, 6.766], [3.568, -3.482, 6.766], [4.694, -10.72, 6.934], [1.92, -5.946, 6.934], [7.545, -5.946, 6.934], [0.892, -0.58, 7.657], [6.441, -10.129, 7.657], [3.667, -5.354, 7.657], [2.376, -7.668, 7.828], [8.002, -7.668, 7.828], [5.151, -12.443, 7.828], [2.436, -2.933, 8.226], [7.986, -12.482, 8.226], [5.211, -7.707, 8.226], [3.534, -10.074, 8.269], [0.76, -5.299, 8.269], [6.385, -5.299, 8.269], [1.974, -1.298, 9.26], [7.523, -10.847, 9.26], [4.749, -6.073, 9.26], [3.581, -8.239, 9.29], [0.807, -3.465, 9.29], [6.356, -13.014, 9.29], [1.909, -9.022, 10.223], [7.534, -9.022, 10.223], [4.76, -4.247, 10.223], [3.154, -6.62, 10.324], [0.379, -1.846, 10.324], [5.928, -11.395, 10.324], [3.205, -1.839, 10.668], [0.325, -6.608, 10.667], [5.956, -6.647, 10.66], [4.719, -9.024, 10.746], [1.946, -4.229, 10.766], [7.476, -13.81, 10.734], [0.769, -8.262, 11.659], [6.41, -8.293, 11.681], [3.649, -3.468, 11.698], [4.72, -10.84, 11.783], [1.899, -6.049, 11.766], [7.544, -6.093, 11.749], [0.842, -0.546, 12.52], [6.424, -10.09, 12.705], [3.62, -5.275, 12.644], [2.418, -7.74, 12.592], [8.003, -7.772, 12.726], [5.13, -12.443, 12.852], [2.46, -2.903, 13.19], [7.938, -12.538, 13.183], [5.19, -7.739, 13.203], [3.609, -10.089, 13.252], [0.817, -5.35, 13.315], [6.416, -5.36, 13.207], [1.987, -1.179, 14.157], [7.511, -10.876, 14.197], [4.688, -6.073, 14.118], [3.51, -8.246, 14.199], [0.841, -3.382, 14.201], [6.355, -13.178, 14.263], [1.631, -8.826, 14.648], [7.419, -8.841, 15.291], [4.518, -4.19, 15.09], [2.753, -6.46, 14.87], [0.067, -1.568, 14.692], [5.543, -10.74, 15.271], [1.765, -8.921, 16.651], [2.391, -11.506, 16.631], [4.994, -12.2, 16.626], [7.639, -12.873, 16.581], [3.044, -13.964, 16.747], [5.655, -14.77, 16.488], [8.18, -15.48, 16.621], [3.696, -16.608, 16.506], [6.196, -17.271, 16.685], [8.87, -18.101, 16.739], [4.254, -19.167, 16.577], [6.901, -19.901, 16.688], [1.13, -15.86, 16.606], [8.682, -14.02, 18.88], [0.885, -11.808, 18.839], [3.489, -12.565, 18.883], [6.092, -13.288, 18.797], [1.516, -14.41, 18.9], [4.137, -15.143, 18.865], [6.708, -15.855, 18.85], [2.163, -16.971, 18.823], [4.736, -17.716, 18.832], [7.322, -18.426, 18.938], [2.864, -9.992, 18.864], [5.442, -10.727, 18.89], [7.972, -21.0, 18.846], [1.778, -8.891, 21.144], [2.407, -11.462, 21.144], [4.997, -12.196, 21.144], [7.587, -12.931, 21.144], [3.035, -14.033, 21.144], [5.626, -14.767, 21.144], [8.216, -15.502, 21.144], [3.664, -16.604, 21.144], [6.254, -17.338, 21.144], [8.845, -18.073, 21.144], [4.292, -19.174, 21.144], [6.883, -19.909, 21.144], [1.073, -15.869, 21.144], [8.66, -14.033, 23.369], [0.889, -11.829, 23.369], [3.48, -12.564, 23.369], [6.07, -13.298, 23.369], [1.518, -14.4, 23.369], [4.108, -15.135, 23.369], [6.699, -15.869, 23.369], [2.146, -16.971, 23.369], [4.737, -17.706, 23.369], [7.327, -18.44, 23.369], [2.851, -9.993, 23.369], [5.441, -10.727, 23.369], [7.956, -21.011, 23.369]]}, "structure_relaxed_by_DFT": {"cell_angstrom": [[-0.076, -9.549, 0.0], [8.4, -4.774, 0.0], [0.0, 0.0, 28.869]], "elements": ["O", "O", "O", "O", "O", "O", "Mo", "Mo", "Mo", "Mo", "Mo", "Mo", "O", "O", "O", "O", "O", "O", "O", "O", "O", "O", "O", "O", "Mo", "Mo", "Mo", "Mo", "Mo", "Mo", "O", "O", "O", "O", "O", "O", "O", "O", "O", "O", "O", "O", "Mo", "Mo", "Mo", "Mo", "Mo", "Mo", "O", "O", "O", "O", "O", "O", "O", "O", "O", "O", "O", "O", "Mo", "Mo", "Mo", "Mo", "Mo", "Mo", "O", "O", "O", "O", "O", "O", "Re", "Re", "Re", "Re", "Re", "Re", "Re", "Re", "Re", "Re", "Re", "Re", "Re", "Re", "Re", "Re", "Re", "Re", "Re", "Re", "Re", "Re", "Re", "Re", "Re", "Re", "Re", "Re", "Re", "Re", "Re", "Re", "Re", "Re", "Re", "Re", "Re", "Re", "Re", "Re", "Re", "Re", "Re", "Re", "Re", "Re", "Re", "Re", "Re", "Re", "Re", "Re"], "positions_angstrom": [[4.262, -11.894, 5.5], [1.488, -7.12, 5.5], [7.113, -7.12, 5.5], [4.842, -9.082, 5.949], [2.067, -4.307, 5.949], [7.616, -13.856, 5.949], [0.717, -8.257, 6.766], [6.342, -8.257, 6.766], [3.568, -3.482, 6.766], [4.694, -10.72, 6.934], [1.92, -5.946, 6.934], [7.545, -5.946, 6.934], [0.892, -0.58, 7.657], [6.441, -10.129, 7.657], [3.667, -5.354, 7.657], [2.376, -7.668, 7.828], [8.002, -7.668, 7.828], [5.151, -12.443, 7.828], [2.436, -2.933, 8.226], [7.986, -12.482, 8.226], [5.211, -7.707, 8.226], [3.534, -10.074, 8.269], [0.76, -5.299, 8.269], [6.385, -5.299, 8.269], [1.974, -1.298, 9.26], [7.523, -10.847, 9.26], [4.749, -6.073, 9.26], [3.581, -8.239, 9.29], [0.807, -3.465, 9.29], [6.356, -13.014, 9.29], [1.909, -9.022, 10.223], [7.534, -9.022, 10.223], [4.76, -4.247, 10.223], [3.154, -6.62, 10.324], [0.379, -1.846, 10.324], [5.928, -11.395, 10.324], [3.187, -1.838, 10.673], [0.322, -6.606, 10.679], [5.95, -6.638, 10.682], [4.713, -9.014, 10.734], [1.931, -4.229, 10.759], [7.476, -13.8, 10.73], [0.769, -8.277, 11.664], [6.408, -8.28, 11.675], [3.613, -3.472, 11.707], [4.7, -10.828, 11.748], [1.91, -6.062, 11.759], [7.556, -6.076, 11.766], [0.875, -0.546, 12.498], [6.41, -10.084, 12.669], [3.637, -5.283, 12.62], [2.452, -7.765, 12.573], [8.01, -7.791, 12.713], [5.16, -12.478, 12.745], [2.497, -2.916, 13.216], [7.968, -12.514, 13.155], [5.203, -7.772, 13.206], [3.609, -10.118, 13.2], [0.819, -5.354, 13.276], [6.447, -5.306, 13.201], [2.041, -1.183, 14.194], [7.528, -10.858, 14.106], [4.697, -6.125, 14.094], [3.51, -8.292, 14.181], [0.844, -3.342, 14.212], [6.321, -13.062, 14.176], [1.618, -8.825, 14.65], [7.449, -8.923, 15.24], [4.631, -4.271, 14.987], [2.817, -6.494, 14.877], [0.101, -1.534, 14.663], [5.639, -11.016, 15.178], [1.82, -9.028, 16.639], [2.479, -11.637, 16.633], [5.067, -12.318, 16.758], [7.702, -13.015, 16.695], [3.145, -14.113, 16.852], [5.716, -14.836, 16.409], [8.274, -15.6, 16.632], [3.767, -16.72, 16.493], [6.276, -17.376, 16.742], [8.928, -18.228, 16.701], [4.341, -19.282, 16.547], [6.978, -20.031, 16.674], [1.213, -15.981, 16.688], [8.774, -14.127, 18.882], [0.969, -11.924, 18.79], [3.567, -12.663, 18.91], [6.179, -13.414, 18.825], [1.608, -14.506, 18.889], [4.233, -15.266, 18.83], [6.796, -15.955, 18.84], [2.238, -17.079, 18.802], [4.806, -17.834, 18.823], [7.397, -18.528, 18.885], [2.942, -10.106, 18.793], [5.525, -10.825, 18.834], [8.044, -21.096, 18.84], [1.859, -8.998, 21.165], [2.488, -11.569, 21.165], [5.078, -12.304, 21.165], [7.669, -13.038, 21.165], [3.116, -14.14, 21.165], [5.707, -14.874, 21.165], [8.297, -15.609, 21.165], [3.745, -16.711, 21.165], [6.335, -17.445, 21.165], [8.926, -18.18, 21.165], [4.374, -19.282, 21.165], [6.964, -20.016, 21.165], [1.155, -15.976, 21.165], [8.742, -14.14, 23.39], [0.97, -11.936, 23.39], [3.561, -12.671, 23.39], [6.151, -13.406, 23.39], [1.599, -14.507, 23.39], [4.189, -15.242, 23.39], [6.78, -15.976, 23.39], [2.228, -17.078, 23.39], [4.818, -17.813, 23.39], [7.408, -18.547, 23.39], [2.932, -10.1, 23.39], [5.523, -10.835, 23.39], [8.037, -21.118, 23.39]]}, "run_times": ["search of a film's placings with PET-MAD (124 atoms): 191 s on 16 vCPUs (AMD EPYC).", "r²SCAN+rVV10 relaxation of a slab, 6 runs (52 to 124 atoms): 46 to 898 s each on 16 vCPUs (AMD EPYC)."]}